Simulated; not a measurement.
{"formula": "BaCd2SbAs", "space_group": "P3m1", "property": "Bader charges", "method": {"name": "r²SCAN+rVV10, with Bader's analysis of the density", "program": "our DFT code", "known_error": "In our tests on over 100 crystals, our DFT code's and VASP's mean charges of an element differed by 0.01 e in the median, and by about 0.3 e at most, in perchlorates, where our DFT code's match a calculation with all the electrons."}, "notes": ["Sites are numbered by element in the order of the structure's list, and are given only where an element's atoms differ by 0.05 e or more.", "A Bader charge is not an oxidation state: in a salt it's usually smaller, and in an alloy it also counts how the atoms share the space.", "Our own script averages the atoms' charges, and gives any maximum of the density on a bond between two like atoms of a non-metal or metalloid to those atoms.", "Electrons between the atoms, as in an electride, count as an atom's unless the density has a maximum there.", "The values leave out spin–orbit coupling."], "caution": "The crystal's structure or ground state is in some doubt; see the notes after the results.", "structure": {"cell": {"a": 4.659, "c": 7.891}, "sites": [["Ba", "1a", 0, 0, 0], ["Cd", "1b", "1/3", "2/3", 0.3478], ["Cd", "1c", "2/3", "1/3", 0.6041], ["Sb", "1b", "1/3", "2/3", 0.7215], ["As", "1c", "2/3", "1/3", 0.2463]], "relaxed_in": "r²SCAN+rVV10", "starting_structure": "a calculated one from the Open Quantum Materials Database"}, "values": {"mean_charges_e": {"Ba": 1.32, "Cd": 0.41, "Sb": -0.98, "As": -1.16}, "charges_of_unlike_sites_e": {"Cd1": 0.45, "Cd2": 0.36}, "mean_basin_volumes_Å3": {"Ba": 28.1, "Cd": 23.8, "Sb": 39.2, "As": 33.5}}, "ground_state": {"method": "r²SCAN+rVV10", "program": "our DFT code", "energy_above_hull_meV_per_atom": 16, "magnetic_order": "none"}, "notes_on_the_results": {"notes": ["The remaining notes are on the crystal's structure and ground state.", "The ground state's bands, in r²SCAN+rVV10, touch or overlap only slightly, and that functional can close a real gap."]}, "run_times": {"this_property": ["Our DFT code, r²SCAN+rVV10 single point with Bader charges (5 atoms, 756 k-points): 38 s on 4 vCPUs (Intel Xeon)."]}}